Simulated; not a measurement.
{"formula": "Ba3ZrOs2O9", "space_group": "P6_3/mmc", "property": "orbital make-up of the electronic states", "method": {"name": "r²SCAN, with Löwdin's projections of the states", "program": "our DFT code", "known_error": "In our tests on 61 crystals, our DFT code and VASP agreed within 0.05 eV on a centre and 1 point on a share nine times in ten, but another choice of orbitals often changes a share by 10 to 60% of itself, and typically moves a centre by 0.1 eV, or by 0.3 for an early metal's d and 0.7 for a metal's p."}, "notes": ["Our DFT code projects the states on free atoms' orbitals, made orthogonal by Löwdin's method, and our own script averages over energy, so counts and shares are approximate.", "A shell's centre is the mean energy of the middle 80% of its filled states, over all its element's atoms, and its marks are the means around their 10% and 90% points. Its count includes its share of the bonds, so a formally empty shell has one too.", "What a shell has below the lowest energy that is counted, as in the 2s bands of N, O and F, is left out, so its count can be short.", "Energies are from the Fermi level, and states are counted down to −12 eV, or −17 for Ba 5p. A shell may have gaps between its marks, so its centre is a mean and needn't be a level. Weight in a distant band can pull a mark far out, and the centre too.", "Densities of states are of both spins, and are converged to about 5%, except beside narrow peaks and in dips. Those at the Fermi level are averaged over about 0.1 eV, so beside a steep edge they take in its tail.", "The rest of the states lies in shells that aren't named, such as most elements' outer s, or in no orbital, as between the atoms. Most metals' empty p shells aren't projected on, so their neighbours' counts and shares take in part of that weight.", "The empty d shell of Ba is projected on for the shares, and not for the counts.", "The d shell of Ba is wide enough to take in part of the neighbours' states, so its weight at the Fermi level can be too high.", "These states are calculated without spin–orbit coupling, which would split Ba 5p and Os 5d.", "The remaining notes are on the crystal's structure and ground state.", "Without a U, r²SCAN can turn an insulating oxide or halide with moments into a metal.", "The magnetic orders were compared without spin–orbit coupling, which is strong on Os, and can change which is lowest.", "r²SCAN can give a metal moments that are too large, or that the real one lacks, and can choose the wrong order."], "caution": "The crystal's structure or ground state is in some doubt; see the notes after the results.", "structure": {"cell": {"a": 5.815, "c": 14.321}, "sites": [["Ba", "2b", 0, 0, 0.25], ["Ba", "4f", "1/3", "2/3", 0.0953], ["Zr", "2a", 0, 0, 0], ["Os", "4f", "1/3", "2/3", 0.6629], ["O", "6h", 0.5073, 0.0146, 0.25], ["O", "12k", 0.1705, 0.341, 0.5834]], "relaxed_in": "r²SCAN", "starting_structure": "a guess, made by putting other elements into another crystal's structure, and relaxing or resizing it with learned potentials"}, "values": {"filled_shells": {"Ba 5p": {"electrons_per_atom": 5.9, "centre_eV": -12.99, "lower_mark_eV": -13.3, "upper_mark_eV": -11.8}, "Zr 4d": {"electrons_per_atom": 1.9, "centre_eV": -5.16, "lower_mark_eV": -7.4, "upper_mark_eV": -1.5}, "Os 5d": {"electrons_per_atom": 5.6, "centre_eV": -4.27, "lower_mark_eV": -7.4, "upper_mark_eV": -0.4}, "O 2p": {"electrons_per_atom": 5.0, "centre_eV": -4.74, "lower_mark_eV": -7.1, "upper_mark_eV": -2.7}}, "states_at_the_fermi_level_per_eV_per_atom": 0.45, "mean_states_per_eV_per_atom_in_ranges_from_the_fermi_level": {"−1.5 to 0 eV": 0.26, "−0.3 to 0 eV": 0.3, "0 to 0.3 eV": 0.34, "0 to 1.5 eV": 0.18}, "shares_at_the_fermi_level_percent": {"Os 5d": 65, "O 2p": 28, "Ba 5d": 3, "Zr 4d": 2, "the rest": 2}, "states_at_the_fermi_level_per_eV_per_atom_of_its_element": {"Ba 5d": 0.077, "Zr 4d": 0.11, "Os 5d": 2.16, "O 2p": 0.21}}, "ground_state": {"method": "r²SCAN", "program": "our DFT code", "energy_above_hull_meV_per_atom": 12, "magnetic_order": "antiferromagnetic", "kind_of_order_is_decided_in_this_method": false}, "notes_on_the_results": {"notes": ["Within 1.5 eV of the Fermi level the density of states, per eV and atom and averaged over about 0.1 eV, is highest (0.50) at −0.85 eV. It stays above half of that from −1.13 to −0.48 eV. Within 1.5 eV of the Fermi level it is lowest (0.000) at the upper end of that range.", "The remaining notes are on the crystal's structure and ground state.", "The magnetic order is undecided, since the lowest states are too close to rank with confidence.", "The Os ions lie on a symmetry axis and, by a rough count from the net moment, may have their d level partly filled. Uniform strains that split it led to no clearly lower state, but no run started from a Jahn–Teller distortion that alternates from ion to ion. So r²SCAN could have missed a gap that needs such a distortion, or an order of the orbitals or charges.", "Spin–orbit coupling takes the ground state's density of states at the Fermi level from 0.45 to 0.30 per eV per atom.", "By the formula's charges, its Os has four 5d electrons, and in an octahedron spin–orbit coupling usually leaves such an ion with no moment (J = 0). So the real crystal may well have no moments on Os, and no order of them. In our tests K₂OsBr₆ and Ba₂YIrO₆ kept their moments even with the coupling, though both are really non-magnetic (Warzanowski et al., doi:10.1103/PhysRevB.108.125120, 2023; and Hammerath et al., arXiv:1707.06027, 2017)."]}, "run_times": {"this_property": ["Our DFT code, r²SCAN single point with density of states, 2 runs (30 atoms, 147 k-points, 845-point k-mesh for the density of states, spin-polarised): 66 s to 7.8 min each on 16 vCPUs.", "Of these, the runs added for the analysis of the shells (methods run: r²SCAN) used 2.1 vCPU-hours.", "Of these, the runs added for the analysis of the Fermi level (methods run: r²SCAN) used 18 vCPU-minutes.", "A calculation may also rest on runs that weren't added for it."]}}